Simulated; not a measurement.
{"formula": "KCoIrSe3", "space_group": "P2_1/m", "property": "relaxed structure and formation energy", "method": {"name": "r²SCAN", "program": "dft", "known_error": "On compounds other than oxides and halides in our tests, it missed measured formation enthalpies by 0.06 eV per atom and volumes by 1.6% on average. Its competing phases and elements may have used any of our builds. Put on one zero, their energies agreed within 0.13 meV per atom in nine of ten, but about one magnetic run in fifty ended in another state."}, "notes": ["A learned potential took the relaxation's first steps, and DFT finished it. No distortion of lower symmetry was looked for, except any that an order of spins or orbitals brings, so the crystal may be unstable against one.", "The values with spin–orbit coupling rest on a further run, with no atom moved and the spins started along c. All the others leave it out.", "The hull is built from a list of measured and predicted phases of these elements, in the same method. Most of those were relaxed by a learned potential and then loosely by DFT, which in a few left the potential's cell as it was.", "In our tests the cohesive energies of 22 transition metals missed by 0.4 eV per atom on average, and a compound carries its elements' errors in proportion.", "A label such as Se1 counts that element's sites, in the structure's order.", "Our list of phases has no other structure of this formula, so none was compared.", "Its gap is called direct or indirect in the zone of the magnetic cell, which is twice as large as the crystal's primitive cell and folds its bands.", "r²SCAN's large moments can open a gap in a chalcogenide or pnictide of Fe, Co or Ni that is really a metal, as FeSe is, though a real gap may also be over twice as wide.", "r²SCAN can choose the wrong magnetic order, or give one to a crystal that really has none."], "caution": "Some of these results are doubtful; see the notes after them.", "values": {"formation_energy_eV_per_atom": -0.626, "energy_above_hull_meV_per_atom": 27, "cohesive_energy_eV_per_atom": 4.01, "band_gap_eV": 0.73, "gap_is_direct": false, "least_direct_gap_eV": 0.77, "density_g_per_cm3": 6.37, "volume_Å3_per_atom": 22.91, "magnetic_order": "antiferromagnetic", "kind_of_order_is_decided_in_this_method": true, "net_moment_μB_per_formula_unit": 0.0, "formation_energy_with_spin_orbit_eV_per_atom": -0.623, "band_gap_with_spin_orbit_eV": 0.7, "dimensions_of_bonding": 3, "is_polar": false, "nearest_neighbours_Å": {"Co–Se": 2.35, "Ir–Se": 2.48, "K–Se": 3.3}, "neighbours": {"K": "8 Se (7 at 3.30 to 3.55 and 1 at 4.01 Å), 2 K at 3.80 Å and 3 Co (2 at 3.89 and 1 at 3.95 Å)", "Co": "4 Se (1 at 2.35, 2 at 2.42 and 1 at 2.45 Å), 2 Co at 2.69 Å and 2 Ir at 3.02 Å [CoSe₄ tetrahedron, angles 103 to 113°]", "Ir": "6 Se at 2.48 to 2.58 Å and 2 Co at 3.02 Å [IrSe₆ octahedron, angles 82 to 99°]", "Se1": "1 Co at 2.35 Å, 2 Ir at 2.57 Å and 3 K (2 at 3.34 and 1 at 3.55 Å)", "Se2": "3 Ir (1 at 2.48 and 2 at 2.50 Å) and 2 K at 3.30 Å", "Se3": "3 Co (2 at 2.42 and 1 at 2.45 Å), 1 Ir at 2.58 Å and 3 K (2 at 3.37 and 1 at 4.01 Å)"}, "shortest_distances_of_other_pairs_Å": {"Ir–Ir": 3.74}, "lowest_mixture_of_other_formulas": [{"formula": "K2Co3Se4", "space_group": "Ibam", "share_of_atoms": 0.45, "formation_energy_eV_per_atom": -0.721, "structure_is_from": "our own calculations"}, {"formula": "KIr4Se8", "space_group": "C2/m", "share_of_atoms": 0.433, "formation_energy_eV_per_atom": -0.565, "structure_is_by_analogy": true}, {"formula": "K2CoSe2", "space_group": "Ibam", "share_of_atoms": 0.083, "formation_energy_eV_per_atom": -1.006, "structure_is_from": "the Materials Project"}, {"formula": "Ir", "share_of_atoms": 0.033}], "energy_above_that_mixture_meV_per_atom": 27}, "structure": {"cell": {"a": 8.296, "b": 3.796, "c": 9.549, "beta": 113.92}, "sites": [["K", "2e", 0.2381, 0.25, 0.2626], ["Co", "2e", 0.0843, 0.25, 0.6037], ["Ir", "2e", 0.6769, 0.25, 0.1557], ["Se", "2e", 0.124, 0.25, 0.8623], ["Se", "2e", 0.5306, 0.25, 0.8713], ["Se", "2e", 0.7664, 0.25, 0.4476]], "relaxed_in": "r²SCAN", "before_relaxation": {"source": "a calculated one from the Alexandria database", "space_group": "P2_1/m", "cell": {"a": 8.42, "b": 3.815, "c": 9.468, "beta": 114.17}, "sites": [["K", "2e", 0.2353, 0.25, 0.2617], ["Co", "2e", 0.0844, 0.25, 0.6007], ["Ir", "2e", 0.6842, 0.25, 0.1583], ["Se", "2e", 0.1234, 0.25, 0.8595], ["Se", "2e", 0.5233, 0.25, 0.8664], ["Se", "2e", 0.7827, 0.25, 0.4532]]}}, "notes_on_the_results": {"notes": ["Through its 4 Se, Co shares edges with 2 Co and 2 Ir, and corners with 2 Co (Co–Se–Co 103°) and 1 Ir. Through its 6 Se, Ir shares edges with 2 Co and 4 Ir, and a corner with 1 Co. That count leaves out K.", "The formation energy is relative to bcc K, ferromagnetic fcc Co (lower in r²SCAN than its usual form), fcc Ir and trigonal Se.", "In its magnetic order, a distortion strains the crystal by up to 0.6% and shifts atoms by up to 0.08 Å, which is averaged out in the structure that is given."]}, "run_times": {"relaxation_and_ground_state": ["The learned potential PET-OMat, first guess at the structure, which DFT may not use (12 atoms): 10 s on 4 vCPUs (Intel Xeon).", "r²SCAN single point, 2 runs (12 atoms): 33 s (168 k-points, light settings) and 36 s (36 k-points, spin-polarised) on 4 vCPUs (Intel Xeon).", "r²SCAN single point, 16 runs (spin-polarised): from 16 s (12 atoms, 180 k-points, light settings) to 67 s (24 atoms, 90 k-points, light settings) on 16 vCPUs, summing to 8.8 min.", "r²SCAN relaxation, 3 runs (spin-polarised): from 44 s (12 atoms, 72 k-points, 7 steps) to 68 s (12 atoms, 144 k-points, 9 steps) on 16 vCPUs (Intel Xeon), summing to 2.8 min.", "r²SCAN single point with band energies, 4 runs (24 atoms, spin-polarised): from 43 s (24 k-points, bands at 16 k-points) to 2.2 min (72 k-points, bands at 156 k-points) on 16 vCPUs, summing to 5.2 min.", "r²SCAN+SOC single point with band energies (24 atoms, 24 k-points, bands at 16 k-points): 2.8 min on 16 vCPUs (Intel Xeon).", "Together these used 5.3 vCPU-hours."]}}